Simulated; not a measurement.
{"step": "Si• + HF → Si–F + H", "site": "a dangling bond on Si, backed by two O and one Si", "place": "1.4 Å into the amorphous SiO₂ from interface 1, Si(110) under SiO₂", "stack": "SiO₂ on Si(110)", "series": ["a molecule that passivates one dangling bond and frees an H atom (at H123, a dangling bond on Si, backed by two O and one Si) in a stack of SiO₂ on Si(110), by the molecule", "the step X• + HF → X–F + H (X is the site's own atom), at the dangling bonds in a stack of SiO₂ on Si(110)", "X• + HF → X–F + H (X is the site's own atom), at the dangling bond that H123 leaves in a stack of SiO₂ on Si(110), and in stacks of the same bonding, by the channel's share of Ge"], "model": "The clean cell has 231 atoms and is 10.9 × 11.5 Å in the plane. It repeats 19 Å of Si and 12 Å of amorphous SiO₂, with no vacuum. In the plane the Si has r²SCAN's lattice constant (a = 5.444 Å). The film is one small, fully bonded network of about 2.3 g/cm³, which stands in for the glass. The channel's atoms with one, two and three bonds to O number 10, 1 and 0 at interface 1, and 10, 0 and 0 at interface 2. The cell is one of 48 networks that were annealed by switching bonds under a model of springs, with six H atoms on chosen sorts of site. The learned potential PET-MAD relaxed the lowest, and r²SCAN chose among eight for a low energy, a clean gap, a small field in the channel and a usual density. The cell was aged until 47 anneals and pushes with PET-MAD proposed nothing that r²SCAN put 0.01 eV lower. r²SCAN then relaxed its atoms and its period. A real interface has many local structures, and this is only one.", "method": "Plane-wave PAW DFT in our DFT code, with waves that fade out about a cutoff of 510 eV and end at 561, the one k-point (¼, ¼, ¼) and 0.01 eV of Gaussian smearing. A model of springs sketched routes for this step, with its possible partners and the sides from which they meet. A learned potential followed those, and proposed 4 routes. The meta-GGA r²SCAN took a single point at each one's top, and relaxed the ends of each, with all atoms free in a fixed lattice. It ran a climbing-image nudged elastic band of five inner images on 2 of them, and the one with about the lowest top is given, with a preference for the named bonds and for low ends. The screened hybrid HSE06 then relaxed that route's ends and band again. The values in the double range-separated hybrid HISS and the long-range corrected hybrid LC-ωPBE are single points on HSE06's structures. The values in r²SCAN+rVV10 and the GGA RPBE are single points on r²SCAN's structures. The periodic images of each stage's fitted dipole are removed by this study's own model of layered dielectrics. Every functional's start, top and end were solved with a search for lower electronic states. This is one step at one site of one model, and another mechanism can be lower. The energies have no vibrations, tunnelling or temperature.", "known_errors": "Against 10 measured activation energies of H₂'s reaction with dangling bonds and of the H's loss, with zero-point terms, HSE06 was 0.35 eV off on average (16% of their size). That missed our marks, but beat predicting no change between like cases. The others' mean misses were: HISS 0.36 eV (17%), r²SCAN 0.39 eV (18%). At the Si and Ge of a channel, its barriers counted from H₂ in the gas were on average 0.33 eV too low (21%), and its energies to free an H atom 0.48 eV too high (18%). Some of the measured barriers count from H₂ dissolved in the oxide, which could move that first error by 0.1 eV (6%) either way. Those are all in Si, SiGe, SiC or SiO₂, and no other material's, passivant's or step's energy was checked. In 162 cases drawn at random, a wider search from another seed found a top over 0.1 eV lower in r²SCAN for 11, by up to 1.05 eV (65% of its barrier). In 124 cases, VASP's r²SCAN barrier on the same structures differed by 0.01 eV on average (0.9%). A site alone was relaxed once from the clean stack's structure, with no search for lower forms. ", "notes": ["In HSE06 and r²SCAN the H that is given off ends bonded to Si113, and not as a free atom.", "In HSE06 the path from the start has to climb at least 0.74 eV out of a well past the top, which is more than its barrier. So no rate is given that way.", "In HSE06 the path passes a well of at least 0.74 eV, so it is more than one step, and only one of its tops was climbed.", "In r²SCAN the path from the start has to climb at least 0.73 eV out of a well past the top, which is more than its barrier. So no rate is given that way.", "In r²SCAN the path passes a well of at least 0.73 eV, so it is more than one step, and only one of its tops was climbed."], "conventions": "The reaction energy is the end's less the start's. Each is this route's own local minimum, with the reactants or the products side by side, and their lowest form can lie well under it. Atoms keep their numbers in the clean stack, but for added ones and the site's own H, which follow those, and z runs across the layers. Each near atom is given in one periodic image, so a bond may cross the cell's edge. An IAO charge is an atom's charge in our DFT code's intrinsic atomic orbitals.", "bonds_in_HSE06": {"broken": ["F232–H233"], "formed": ["Si113–H233", "Si122–F232"]}, "barrier_eV": {"HSE06": 0.21, "HISS": 0.3, "LC-ωPBE": 0.47, "r²SCAN": 0.18, "r²SCAN+rVV10": 0.17, "RPBE": 0.07}, "reverse_barrier_eV": {"HSE06": 1.32, "HISS": 1.46, "LC-ωPBE": 1.48, "r²SCAN": 1.39, "r²SCAN+rVV10": 1.35, "RPBE": 1.16}, "reaction_energy_eV": {"HSE06": -1.11, "HISS": -1.16, "LC-ωPBE": -1.02, "r²SCAN": -1.21, "r²SCAN+rVV10": -1.18, "RPBE": -1.08}, "eV over the neutral dangling bond alone and HF in the gas": {"start": {"HSE06": 0.01, "HISS": 0.01, "LC-ωPBE": -0.02, "r²SCAN": -0.17, "r²SCAN+rVV10": -0.33, "RPBE": 0.38}, "top": {"HSE06": 0.23, "HISS": 0.31, "LC-ωPBE": 0.44, "r²SCAN": 0.01, "r²SCAN+rVV10": -0.15, "RPBE": 0.46}, "end": {"HSE06": -1.1, "HISS": -1.15, "LC-ωPBE": -1.04, "r²SCAN": -1.38, "r²SCAN+rVV10": -1.5, "RPBE": -0.7}}, "eV over the neutral passivated site alone and a free H atom": {"start": {"HSE06": 0.6, "HISS": 0.75, "LC-ωPBE": 0.72, "r²SCAN": 0.52, "r²SCAN+rVV10": 0.44, "RPBE": 0.59}, "top": {"HSE06": 0.81, "HISS": 1.05, "LC-ωPBE": 1.18, "r²SCAN": 0.7, "r²SCAN+rVV10": 0.61, "RPBE": 0.67}, "end": {"HSE06": -0.51, "HISS": -0.41, "LC-ωPBE": -0.3, "r²SCAN": -0.69, "r²SCAN+rVV10": -0.74, "RPBE": -0.49}}, "reaction_energy_between_the_separated_parts_eV": {"HSE06": -0.58, "HISS": -0.74, "LC-ωPBE": -0.74, "r²SCAN": -0.69, "r²SCAN+rVV10": -0.77, "RPBE": -0.21}, "agreement_of_the_functionals": {"spread_of_the_barrier": "0.40 eV, or 190% of HSE06's barrier", "all_give_the_reaction_energy_one_sign": true}, "paths": {"HSE06": {"distance_along_it_angstrom": [0.0, 0.67, 1.41, 2.08, 2.79, 3.67, 4.51], "uncorrected_energy_eV": [0.0, 0.22, -0.86, -0.82, -0.12, -0.85, -1.11], "lengths_angstrom": {"Si113–H233": [3.02, 2.96, 3.05, 2.97, 2.41, 1.7, 1.63], "Si122–F232": [2.97, 2.24, 1.64, 1.62, 1.6, 1.59, 1.58], "F232–H233": [0.94, 0.97, 1.57, 1.84, 2.35, 2.47, 2.84]}}, "r²SCAN": {"distance_along_it_angstrom": [0.0, 0.66, 1.35, 2.03, 2.75, 3.6, 4.38], "uncorrected_energy_eV": [0.0, 0.18, -0.81, -0.82, -0.1, -0.94, -1.21], "lengths_angstrom": {"Si113–H233": [3.01, 2.97, 3.04, 2.98, 2.41, 1.71, 1.62], "Si122–F232": [2.98, 2.27, 1.65, 1.63, 1.6, 1.59, 1.59], "F232–H233": [0.95, 0.98, 1.53, 1.78, 2.27, 2.39, 2.8]}}}, "hydrogen's_vibrations_in_r²SCAN": {"moving_atoms_with_all_others_held": ["H233"], "harmonic_modes_per_cm": {"start": [639, 877, 3333], "top": [817, 1089, 2791], "end": [426, 548, 1424]}, "note": "The top's unstable mode needs atoms that are held here, so it isn't among these, and the top's zero-point term keeps a mode too many.", "zero_point_energy_to_add_eV": {"barrier": {"H": -0.009, "D": -0.007}, "reverse_barrier": {"H": 0.143, "D": 0.101}, "reaction_energy": {"H": -0.152, "D": -0.107}}}, "rates": {"about": "Estimates as (kT/h) exp(−barrier/kT), with any zero-point term above, and with no entropy or tunnelling. They are for atoms that already lie as at that end, so the supply of a reactant isn't in them. A barrier under 0.15 eV has none, nor has a path with no top between its ends, or an end that is held or that lies over a dip. The isotope ratio is from the harmonic partition functions of the modes above. An error of 0.1 eV is a factor of 18 at 125 °C, and of 6 at 400 °C.", "reverse at 125 °C": {"log10_per_second": {"HSE06": -5.6, "HISS": -7.4, "LC-ωPBE": -7.6, "r²SCAN": -6.5, "r²SCAN+rVV10": -6.0, "RPBE": -3.6}, "spread_in_decades": 4.0, "rate_over_that_with_D_for_every_moving_H": 0.4}, "reverse at 400 °C": {"log10_per_second": {"HSE06": 2.2, "HISS": 1.1, "LC-ωPBE": 1.0, "r²SCAN": 1.7, "r²SCAN+rVV10": 2.0, "RPBE": 3.4}, "spread_in_decades": 2.4, "rate_over_that_with_D_for_every_moving_H": 0.6}}, "electrons_in_HSE06": {"gap of Si, eV": 1.13, "start": {"iao_charges": {"F232": -0.5, "H233": 0.45, "Si122": 1.01}, "hirshfeld_spins": {"Si122": 0.47, "Si113": 0.11}, "localised orbitals over the valence edge of Si": [{"eV": 0.21, "spin": "up", "filling": 1.0, "largest_shares": {"Si122": 0.39, "Si113": 0.13}}]}, "top": {"iao_charges": {"F232": -0.46, "H233": 0.45, "Si122": 1.17}, "hirshfeld_spins": {"Si122": 0.26, "Si113": 0.07, "Si115": 0.04}, "localised orbitals over the valence edge of Si": [{"eV": 1.3, "spin": "up", "filling": 1.0, "largest_shares": {"Si122": 0.23, "Si113": 0.07, "Si115": 0.04, "O228": 0.04}}]}, "end": {"iao_charges": {"F232": -0.54, "H233": -0.07, "Si122": 1.57}, "hirshfeld_spins": {"H233": 0.15, "Si105": 0.14, "Si113": 0.13, "Si117": 0.13}, "localised orbitals over the valence edge of Si": [{"eV": 0.32, "spin": "up", "filling": 1.0, "largest_shares": {"H233": 0.15, "Si105": 0.13, "Si113": 0.11, "Si117": 0.1}}, {"eV": 1.27, "spin": "down", "filling": 0.0, "largest_shares": {"H233": 0.14, "Si105": 0.11, "Si117": 0.09, "Si113": 0.08}}]}}, "ends_in_HSE06": {"start": [{"atom": "F232", "bonds_angstrom": {"H233": 0.944}}, {"atom": "H233", "bonds_angstrom": {"F232": 0.944}}, {"atom": "Si122", "bonds_angstrom": {"O228": 1.629, "O189": 1.632, "Si113": 2.324}, "bond_angles_degrees": [110.8, 112.4, 113.5]}], "end": [{"atom": "F232", "bonds_angstrom": {"Si122": 1.585}}, {"atom": "H233", "bonds_angstrom": {"Si113": 1.627}}, {"atom": "Si122", "bonds_angstrom": {"F232": 1.585, "O228": 1.604, "O189": 1.615, "Si113": 2.325}, "bond_angles_degrees": [104.7, 105.5, 107.0, 111.6, 112.5, 114.8]}]}, "near_atoms_in_HSE06_angstrom": {"start": {"H233": [-0.12, -0.03, 0.06], "F232": [0.13, -0.83, 0.48], "O193": [-0.65, 1.2, -0.88], "Si118": [0.19, 1.12, -2.34], "Si155": [-1.84, 1.98, -0.05], "Si122": [2.9, -0.9, -0.6], "O228": [2.72, 0.45, 0.3], "O207": [-2.6, 0.82, 0.77], "Si113": [1.41, -0.9, -2.39], "O163": [-0.89, 0.01, 3.15], "Si142": [-3.19, -0.69, 0.84], "O175": [-2.35, -1.66, 1.83], "O177": [-1.22, 3.03, 0.99], "O176": [-3.23, -1.22, -0.69], "O189": [2.84, -2.26, 0.29], "Si130": [-1.18, -1.59, 2.97], "O205": [-0.68, -3.37, -1.21], "O202": [-0.11, -2.71, 2.49], "Si117": [0.26, -2.94, -2.5], "Si154": [3.41, 1.9, 0.03], "Si107": [-1.18, 1.02, -4.24], "Si108": [-2.57, -0.89, -4.09], "Si157": [3.57, -3.65, -0.11], "O227": [4.81, 1.6, -0.75], "Si106": [-1.17, -2.81, -4.33], "O226": [4.87, -3.27, -0.97]}, "top, those over 0.1 Å from the start": {"H233": [0.0, 0.0, 0.0], "F232": [0.43, -0.76, 0.44], "Si122": [2.48, -0.9, -0.45], "O189": [2.72, -2.27, 0.36], "O226": [4.81, -3.12, -0.95]}, "end, those over 0.1 Å from the start": {"H233": [-0.32, -1.05, -1.96], "F232": [0.54, -0.82, 0.74], "O193": [-0.71, 1.37, -1.0], "Si122": [1.9, -0.93, -0.06], "Si113": [1.27, -0.9, -2.3], "O189": [2.62, -2.29, 0.42], "Si157": [3.51, -3.54, -0.11], "O227": [4.79, 1.47, -0.77], "O226": [4.72, -2.94, -0.99]}}, "other_routes_in_r²SCAN": ["Its top lies 0.27 eV over the given one's.", "Its start relaxed to the end's bonds, or most of the way."], "run_times": ["r²SCAN relaxation in our DFT code (231 atoms): 48 s on 16 vCPUs (AMD EPYC).", "r²SCAN single point with a search for lower states in our DFT code, 6 runs (230 to 232 atoms): 91 to 1,537 s each on 16 vCPUs (AMD EPYC, Intel Xeon).", "sketches of the reaction's routes from a model of springs: 5 s on 2 vCPUs (AMD EPYC).", "searches for saddles and their ends with a learned potential, and not DFT (232 atoms): 115 s on one shared H100.", "r²SCAN single point in our DFT code, 4 runs (232 atoms): 54 to 216 s each on 16 vCPUs (AMD EPYC, Intel Xeon).", "r²SCAN relaxation of a reaction's end in our DFT code, 11 runs (230 to 232 atoms): 133 to 653 s each on 16 vCPUs (AMD EPYC, Intel Xeon, Intel Xeon Platinum 8488C).", "r²SCAN elastic band in our DFT code, 2 runs (232 atoms): 2,443 to 3,066 s each on 16 vCPUs (Intel Xeon).", "HSE06 relaxation in our DFT code (231 atoms): 241 s on 16 vCPUs (AMD EPYC).", "HSE06 single point with a search for lower states in our DFT code, 3 runs (231 to 232 atoms): 30 to 41 s each on one H100.", "HSE06 relaxation of a reaction's end in our DFT code, 2 runs (232 atoms): 20 to 21 s each on one H100.", "HSE06 elastic band in our DFT code (232 atoms): 217 s on one H100.", "HSE06 single point with a search for lower states in our DFT code, 2 runs (232 atoms): 1,043 to 1,199 s each on 32 vCPUs (AMD EPYC 9755).", "HSE06 relaxation of a reaction's end in our DFT code (230 atoms): 15 s on one H200.", "HSE06 single point with a search for lower states in our DFT code (230 atoms): 33 s on one H200.", "HSE06 relaxation of a reaction's end in our DFT code (231 atoms): 366 s on 16 vCPUs (Intel Xeon 6975P-C).", "HISS single point with a search for lower states in our DFT code, 3 runs (231 to 232 atoms): 45 to 59 s each on one H100.", "HISS single point with a search for lower states in our DFT code, 2 runs (232 atoms): 579 to 1,818 s each on 32 vCPUs (AMD EPYC, Intel Xeon).", "HISS single point with a search for lower states in our DFT code (230 atoms): 56 s on one H200.", "RPBE single point with a search for lower states in our DFT code, 6 runs (230 to 232 atoms): 56 to 1,232 s each on 16 vCPUs (AMD EPYC, Intel Xeon).", "r²SCAN+rVV10 single point with a search for lower states in our DFT code, 6 runs (230 to 232 atoms): 77 to 567 s each on 16 vCPUs (AMD EPYC, Intel Xeon).", "LC-ωPBE single point with a search for lower states in our DFT code, 4 runs (231 to 232 atoms): 1,943 to 4,357 s each on 32 vCPUs (AMD EPYC, AMD EPYC 9755, Intel Xeon).", "LC-ωPBE single point with a search for lower states in our DFT code (231 atoms): 69 s on one H100.", "LC-ωPBE single point with a search for lower states in our DFT code (230 atoms): 95 s on one H200.", "r²SCAN displacements of hydrogen in our DFT code, 3 runs (232 atoms): 492 to 672 s each on 16 vCPUs (AMD EPYC, Intel Xeon, Intel Xeon 6975P-C)."]}